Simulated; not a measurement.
{"formula": "Tl2CaMnCl6", "space_group": "R-3", "property": "electric field gradients and quadrupole couplings", "method": {"name": "r²SCAN+U+rVV10 (U = 1.7 eV on Mn)", "program": "dft", "known_error": "In our tests on 74 crystals, none a known magnet or with a U, 83 quadrupole couplings lay typically 10% from the measured ones, but small ones can be far off, and in four salts with nearly degenerate d orbitals Fe's Mössbauer splittings were mostly 1.6 to 3 times too large."}, "notes": ["The gradients are for atoms at rest. Vzz is the tensor's principal value of largest size. A coupling is the size of eQVzz/h, for the isotope's tabulated quadrupole moment Q (Stone, IAEA, INDC(NDS)-0833, 2021).", "Spin–orbit coupling is left out, which can move the gradients at and beside Tl. In our tests it moved some heavy elements' by next to nothing, and Bi's in Bi₂Se₃ by over half.", "We haven't compared a gradient at Tl with measurement, so the known error doesn't cover it.", "The gradients are those of the magnetic state, whose order, uneven filling of the orbitals or slight distortion can give a site a gradient or an asymmetry that the structure's symmetry forbids. Where it makes a site's atoms differ, the largest is given. An NQR line leaves out the hyperfine field of that order, which would split it.", "The remaining notes are on the crystal's structure and ground state.", "In our tests on five chlorides and bromides, the gap in r²SCAN with a U was up to 1.5 eV too narrow.", "With spin–orbit coupling a gap in r²SCAN+U+rVV10 is usually too narrow, so it needn't be nearer the real one than the gap without.", "r²SCAN+U+rVV10 can choose the wrong magnetic order, or give one to a crystal that really has none."], "values": {"sites": {"Tl": {"Vzz_1e21_V_per_m2": 5.6, "asymmetry": 0.0}, "Ca": {"Vzz_1e21_V_per_m2": 0.76, "asymmetry": 0.0, "isotope": "43Ca", "quadrupole_coupling_size_MHz": 0.747, "highest_NQR_line_MHz": 0.16}, "Mn": {"Vzz_1e21_V_per_m2": 0.38, "asymmetry": 0.0, "isotope": "55Mn", "quadrupole_coupling_size_MHz": 3.06, "highest_NQR_line_MHz": 0.917}, "Cl": {"Vzz_1e21_V_per_m2": 5.3, "asymmetry": 0.04, "Vzz_axis": "towards a neighbouring Mn", "isotope": "35Cl", "quadrupole_coupling_size_MHz": 10.5, "highest_NQR_line_MHz": 5.24}}}, "structure": {"cell": {"a": 7.323, "c": 17.309}, "sites": [["Tl", "6c", 0, 0, 0.2566], ["Ca", "3a", 0, 0, 0], ["Mn", "3b", 0, 0, 0.5], ["Cl", "18f", 0.0146, 0.442, 0.2491]], "relaxed_in": "r²SCAN+U+rVV10 (U = 1.7 eV on Mn)", "starting_structure": "a calculated one from the Alexandria database"}, "ground_state": {"method": "r²SCAN+U+rVV10", "program": "dft", "energy_above_hull_meV_per_atom": 19, "magnetic_order": "antiferromagnetic"}, "notes_on_the_results": {"notes": ["Among the atoms of Cl, Vzz lies along 3 different directions.", "By Löwdin's projections, Cl's p orbital along the axis of Vzz holds 1.82 electrons, and the two across it 1.87 each on average. These counts move charge from anions to cations, so they compare only between sites with like neighbours, and to about 0.03 electron. In our tests an imbalance of under 0.2 electron followed the gradient poorly.", "The remaining notes are on the crystal's structure and ground state.", "The spins lie 7.2 Å or more apart and hardly couple, so they would be paramagnetic at all but the lowest temperatures."]}, "run_times": {"this_property": ["r²SCAN+U+rVV10 single point with electric field gradients (20 atoms, 81 k-points, spin-polarised): 31 s on 16 vCPUs (Intel Xeon).", "r²SCAN+U+rVV10 single point (20 atoms, 81 k-points, spin-polarised): 27 s on 16 vCPUs (Intel Xeon).", "Together these used 15 vCPU-minutes."]}}